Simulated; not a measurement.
{"formula": "Cs3Rb2US6", "space_group": "C2/m", "property": "band gap", "method": {"name": "HSE06, without phonons or spin–orbit coupling", "program": "dft", "known_error": "We have no test on such magnets, and in our tests on 44 magnetic insulators of 3d metals HSE06 missed the measured gap by 0.7 eV on average."}, "notes": ["The least direct gap is taken within one spin.", "Spin–orbit coupling, which is left out, splits the 5f bands of uranium, and may change this gap markedly.", "HSE06 with spin–orbit coupling isn't set up here for magnets.", "Coordinates of k are in the reciprocal axes of the conventional cell.", "The remaining notes are on the crystal's structure and ground state.", "r²SCAN+rVV10 can give a metal moments that are too large, or that the real one lacks, and can choose the wrong order."], "structure": {"cell": {"a": 8.011, "b": 13.611, "c": 7.996, "beta": 108.73}, "sites": [["Cs", "2a", 0, 0, 0], ["Cs", "4g", 0, 0.3146, 0], ["Rb", "4h", 0, 0.1631, 0.5], ["U", "2d", 0, 0.5, 0.5], ["S", "4i", 0.3098, 0, 0.7041], ["S", "8j", 0.1964, 0.3665, 0.6918]], "relaxed_in": "r²SCAN+rVV10", "starting_structure": "a calculated one from the Alexandria database"}, "values": {"band_gap_eV": 0.19, "gap_type": "indirect", "valence_top_at": "zone-boundary point k = (0, 1, 0.5)", "conduction_bottom_at": "Γ", "least_direct_gap_eV": 0.24, "least_direct_gap_at": "zone-boundary point k = (0, 1, 0)", "band_gap_with_spin_orbit_eV": null, "sizes_of_the_largest_moments_within_atomic_spheres_μB": {"U": 0.26, "S": 0.23}}, "ground_state": {"method": "r²SCAN+rVV10", "program": "dft", "energy_above_hull_meV_per_atom": 68, "band_gap_eV": 0.0, "band_gap_with_spin_orbit_eV": 0.0, "magnetic_order": "ferromagnetic"}, "notes_on_the_results": {"notes": ["Both edges belong to the minority spin.", "The remaining notes are on the crystal's structure and ground state.", "The ground state's Fermi level lies about 0.1 eV below a gap of about 1.2 eV, with 1 hole between them for every 12 atoms."]}, "run_times": {"this_property": ["HSE06 single point with band energies, 2 runs (12 atoms, 36 k-points, spin-polarised): 3.9 min (bands at 5 k-points) and 4.6 min (bands at 12 k-points) on 32 vCPUs (Intel Xeon).", "PBEsol+U single point, 4 runs (12 atoms, 8 k-points, spin-polarised): 18 to 31 s each on 4 vCPUs (Intel Xeon), summing to 1.7 min.", "PBEsol+U search for the lowest filling of the orbitals (12 atoms, 8 k-points, spin-polarised, light settings): 52 s on 4 vCPUs (Intel Xeon).", "HSE06 single point (12 atoms, 36 k-points, spin-polarised): 9.8 min on 32 vCPUs (Intel Xeon).", "Together these used 9.9 vCPU-hours."]}}